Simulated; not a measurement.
{"formula": "Cs5TaO4F2", "space_group": "Amm2", "property": "spin–orbit splittings at the band edges", "method": {"name": "r²SCAN with spin–orbit coupling", "program": "dft", "known_error": "In our tests on 11 semiconductors with no atom heavier than tellurium, r²SCAN's split-off energies were typically 5% under the measured ones (in Carrier and Wei, arXiv:cond-mat/0403409), while its gaps are usually too narrow, and its spin splittings have had only one test against measurement (Sakano et al., arXiv:1205.3005)."}, "notes": ["The bands, and so the gap, were made self-consistent with spin–orbit coupling, with no atom moved.", "The remaining notes are on the crystal's structure and ground state.", "In a wide-gap oxide of Ti, V, Nb, Ta, Mo or W, the gap in r²SCAN+rVV10 is typically 0 to 15% below the measured edge of absorption, by our tests."], "structure": {"cell": {"a": 8.411, "b": 10.628, "c": 6.888}, "sites": [["Cs", "2a", 0, 0, 0], ["Cs", "8f", 0.2632, 0.1795, 0.4918], ["Ta", "2b", 0.5, 0, -0.0045], ["O", "4c", 0.3202, 0, 0.152], ["O", "4e", 0.5, 0.142, 0.8376], ["F", "4d", 0, 0.2266, 0.7513]], "relaxed_in": "r²SCAN+rVV10", "starting_structure": "a calculated one from the Alexandria database"}, "values": {"r²SCAN_gap_without_the_coupling_eV": 4.25, "r²SCAN_gap_with_the_coupling_eV": 4.25, "valence_top_at": "Γ", "conduction_bottom_at": "Γ", "valence_spin_splitting_meV": 1, "valence_spin_splitting_coefficient_α_eV_Å": "under 0.05", "conduction_spin_splitting_meV": 0, "conduction_spin_splitting_coefficient_α_eV_Å": "under 0.05"}, "ground_state": {"method": "r²SCAN+rVV10", "program": "dft", "energy_above_hull_meV_per_atom": 27, "magnetic_order": "none"}, "notes_on_the_results": {"notes": ["Without the coupling, the valence edge at Γ has three levels within 98 meV. With it, the second pair of levels there lies 54 meV lower than the first, and the third 111 meV lower. The closest fit to one threefold level has a split-off energy of 52 meV. That doesn't count as a value, since without the coupling another level lies 571 meV lower, and the coupling here may be strong enough to mingle the two.", "Without the coupling, the conduction edge isn't a threefold level that lies clear of the other bands, so it gets no split-off energy.", "Spins at the valence edge: the band's two branches lie within 1 meV of each other. Near Γ they have no splitting that is linear in k, or one with a coefficient under 0.05 eV Å. The fit gives about 0.017, which is too small to be resolved here.", "Spins at the conduction edge: the band's two branches lie within 1 meV of each other. Near Γ they have no splitting that is linear in k, or one with a coefficient under 0.05 eV Å. The fit gives about 0.021, which is too small to be resolved here."]}, "run_times": {"this_property": ["r²SCAN single point, 2 runs (12 atoms): 13 s (144 k-points) and 16 s (45 k-points) on 4 vCPUs.", "r²SCAN single point with band energies (12 atoms, 45 k-points, bands at 56 k-points): 8 s on 16 vCPUs (Intel Xeon).", "r²SCAN single point with band energies (12 atoms, 45 k-points, bands at 9 k-points): 8 s on 4 vCPUs (AMD EPYC).", "r²SCAN+SOC single point with band energies (12 atoms, 45 k-points, with a search for the band edges over many further k-points): 60 s on 16 vCPUs (Intel Xeon).", "Together these used 21 vCPU-minutes."]}}